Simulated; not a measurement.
{"formula": "BaTiO3", "space_group": "P4mm", "property": "relaxed structure and ground state", "method": {"name": "vdW-DF3-opt2", "program": "VASP 6.6.1", "in_general": "The crystal is relaxed with density functional theory in VASP, a plane-wave PAW code, using vdW-DF3-opt2, a nonlocal van der Waals functional, with spin. DFT starts from a learned potential's guess (PET-MAD or PET-OMat) where that lies near the starting structure, and from the starting structure too where the guess goes far. A few collinear magnetic orders are tried wherever a moment survives, and the relaxation keeps the starting symmetry unless such an order lowers it. All this is at 0 K, for perfectly ordered crystals, without zero-point energy, spin–orbit coupling or a Hubbard U. VASP gives the energies, forces and stresses, and our own optimiser moves the atoms and the cell, with the stress corrected for the finite cutoff."}, "values": {"volume_Å3_per_atom": 12.85, "density_g_per_cm3": 6.03, "formation_energy_eV_per_atom": -3.377, "band_gap_eV": 1.84, "least_direct_gap_eV": 2.22, "magnetic_order": "none"}, "structure": {"cell": {"a": 3.975, "c": 4.066}, "sites": [["Ba", "1a", 0, 0, 0], ["Ti", "1b", 0.5, 0.5, 0.4839], ["O", "1b", 0.5, 0.5, 0.03], ["O", "2c", 0.5, 0, 0.5186]], "relaxed_in": "vdW-DF3-opt2", "starting_structure": "a measured one from the Crystallography Open Database", "before_relaxation": {"space_group": "P4mm", "cell": {"a": 3.99, "c": 4.023}, "sites": [["Ba", "1a", 0, 0, 0], ["Ti", "1b", 0.5, 0.5, 0.478], ["O", "1b", 0.5, 0.5, 0.021], ["O", "2c", 0.5, 0, 0.512]]}}, "measured": ["Measured at 298 K: a = 3.990 Å and c = 4.023 Å (Aimi et al., Journal of the Ceramic Society of Japan, 2020; COD 1559964). The relaxed volume is 0.3% larger. In the measured cell, the relaxed fractional coordinates put every atom within 0.03 Å of its measured place."], "notes_on_the_results": {"notes": ["Relaxed BaTiO₃: space group P4mm, 5 atoms in the primitive cell, 12.85 Å³ per atom, 6.03 g/cm³", "Neighbours: Ba has 12 O (4 at 2.79, 4 at 2.81 and 4 at 2.90 Å) [BaO₁₂ cuboctahedron]. Ti has 6 O (1 at 1.85, 4 at 1.99 and 1 at 2.22 Å) [TiO₆ octahedron, uneven bonds, angles 86 to 94°]. O1 has 2 Ti at 1.85 and 2.22 Å (180° apart) and 4 Ba at 2.81 Å. O2 has 2 Ti at 1.99 Å (172° apart) and 4 Ba (2 at 2.79 and 2 at 2.90 Å). The shortest Ba–Ti distance is 3.43 Å, Ba–Ba 3.97 Å and Ti–Ti 3.97 Å.", "Formation energy: −3.377 eV per atom, from bcc Ba (space group Im-3m), ω-Ti (space group P6/mmm; vdW-DF3-opt2 puts this form 12 meV per atom lower than hcp Ti) and O₂ molecules.", "Magnetism: no moments survive from a start with parallel spins.", "Band gap (vdW-DF3-opt2): 1.84 eV, indirect, from A to Γ. The least direct gap is 2.22 eV, at Γ."]}, "run_times": {"this_calculation": ["VASP, vdW-DF3-opt2 single point (5 atoms, 5×5×5 k-mesh, spin-polarised, light settings): 20 s on 16 vCPUs (AMD EPYC).", "The learned potential PET-OMat, finite-difference Hessian to precondition DFT's relaxation, 3 runs (5 atoms): 9 to 11 s each on 4 vCPUs, summing to 29 s.", "VASP, vdW-DF3-opt2 relaxation, 3 runs (5 atoms, 3 steps): from 48 s (5×5×5 k-mesh) to 3.0 min (288 k-points) on 16 vCPUs, summing to 4.5 min.", "VASP, vdW-DF3-opt2 single point with band energies (5 atoms, 128 k-points, bands at 96 k-points): 52 s on 16 vCPUs (AMD EPYC).", "Together these used 94 vCPU-minutes."]}}